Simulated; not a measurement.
{"step": "H2O* + F* → HF* + OH*", "covered_by": "F*, 12 in the cell, or 11.9 a nm²", "face": "Rh(111)", "about": "Part of a network of reactions for the thermal atomic layer deposition of Rh on itself. The slab was cut from the crystal at rev-vdW-DF2's lattice (a = 3.811 Å), and is 6.6 Å thick, with its lowest 50% of atoms held. In rev-vdW-DF2's tests of this slab with Cl, CO and an adatom, a finer k-mesh than the energies' moved an energy of adsorption by up to 0.01 eV (0.6%), a wider cell (where the site was the same) by 0.04 eV (2.1%), and more held layers by 0.06 eV (3.0%), where the percentages are of those energies' mean size. The clean slab has no moment in rev-vdW-DF2, but r²SCAN+rVV10 has a magnetic state that is 3 meV an atom lower, which isn't used.", "method": "Plane-wave PAW DFT in our DFT code. rev-vdW-DF2 made the structures and vibrations, from starts that learned potentials proposed, and r²SCAN+rVV10, optB88-vdW and RPBE are single points on those structures. optB88-vdW is close kin to rev-vdW-DF2, so their agreement shows little. RPBE has no dispersion, so it binds large fragments too weakly, to the slab and to each other. A star marks what is adsorbed. Energies are electronic, with no zero-point energy unless they say so. PET-MAD ran with D3 dispersion. The slab is Rh64, with its lowest 32 atoms held, in a cell of 1.01 nm² by 22.5 Å, with a dipole correction. Its k-mesh is 2×2 shifted for structures and 3×3 shifted for energies, which are extrapolated from a Gaussian smearing of 0.2 eV. Each energy had a search for lower electronic states. rev-vdW-DF2's also tested for a magnet, and the other methods have spin only where it found one. In a bond or a structure the slab's atoms are marked (s) and the layer's (l), and z is from the slab's highest atom under the layer alone. Atoms count as bonded within 1.22 times the sum of their covalent radii plus 0.1 Å, and hollows of different stacking aren't told apart. Wavenumbers are with the slab held still, so by the reduced mass the stretch of a bond to one of its atoms is too low, by up to about half where that atom is much the lighter. The layer is held still too, so the stretch of a heavy atom's bond to one of its light atoms can be several times too low. The layer's copies are spectators, and whatever the equation names is added to them. Every structure has that same count, which stay whole on the slab but are arranged anew, and its energy is taken against the layer alone, as its own search arranged it, which needn't be the lowest way. What is added can squeeze the spectators into the rest of a small cell, which can cost more than on a wide face at this coverage. Only a metal atom that is added, bare or in a complex, may bond to spectators, and not if one of its ligands is their like. Any other bond to one counts as another species, and so as another step. Whether such a layer would form, or last at a process's temperature, isn't tested here. Each reactant and product is at its lowest found, in a cell of its own with the whole layer.", "the_layer_alone_in_rev-vdW-DF2": {"copies_by_their_bonds": {"F to 2 Rh": 6, "F to 1 Rh": 4, "F to 3 Rh": 2}}, "search": "The learned potential PET-MAD began 18 scans and 40 guesses with the bonds half made, tried tops in 80 further arrangements of the spectators, and refined the lowest. DFT tried 3 of its lowest paths, and a lower one may exist. Moves between sites, of the spectators too, are taken to be faster than the step.", "known_errors": ["Against 15 barriers of small molecules on Ru, Rh, Ir and NiAl, derived from measurements (three are those of functionals that match molecular beams, one of them RPBE), the mean absolute error was 0.41 eV (46% of the mean size) in rev-vdW-DF2, 0.50 (55%) in r²SCAN+rVV10, 0.35 (39%) in optB88-vdW and 0.16 (18%) in RPBE. On average rev-vdW-DF2 put the 7 from the gas 0.56 eV (77%) too low, the 5 splittings on the surface 0.29 eV (31%) too low and the 3 recombinations 0.28 eV (22%) too high. In rev-vdW-DF2, 29 differences between them of over 0.2 eV (0.87 on average) were 58% off, and 86% had the right sign. So rev-vdW-DF2 missed our pass mark (0.2 eV and 25%, with differences under 50% off and 85% right in sign). RPBE met it. Trends between faces are barely tested. No measured case had a halogen, a precursor or a large ligand, or was on Mo or a silicide.", "That check is of clean faces. Among spectators only two values were checked, water's binding among O on Ru and CO's barrier to burning among O on Rh (with 0.44 of a layer, against the measured 0.5), and the mean absolute error was 0.18 eV (20% of the mean size) in rev-vdW-DF2, 0.33 (37%) in r²SCAN+rVV10, 0.18 (21%) in optB88-vdW and 0.27 (30%) in RPBE. These are too few for a pass.", "A lower arrangement may exist. A fragment that is no step's reactant has seldom had such a start.", "Of 161 random states and tops on covered faces, a search twice as long from another seed found one lower by over 0.1 eV for 29 (18%), by 1.12 eV at most, and only a higher one for 25. It found one for 1 of the 2 that had none.", "In 14 random cases with no spin in the narrower cells, VASP's r²SCAN+rVV10 gave the saddles' heights over their two ends within 0.008 eV of this program's on average (1.0% of their mean size), and 0.04 eV at worst."], "outcome": "The top is a saddle that was converged on DFT's forces, with a negative curvature along its mode. DFT relaxations from its two sides gave the structures before and after it. Those could stop at 0.05 eV/Å, so either may be a shelf and no true minimum.", "top_above_the_reactants_eV": {"covered": {"rev-vdW-DF2": 0.86, "r²SCAN+rVV10": 0.97, "optB88-vdW": 0.85, "RPBE": 0.74, "range": "0.23 eV, 27% of their mean size (0.12 eV without RPBE)"}, "clean": {"rev-vdW-DF2": 0.19, "r²SCAN+rVV10": 0.27, "optB88-vdW": 0.21, "RPBE": 0.16}}, "top_above_the_products_eV": {"covered": {"rev-vdW-DF2": 1.22, "r²SCAN+rVV10": 1.11, "optB88-vdW": 1.19, "RPBE": 1.34, "range": "0.23 eV, 19% of their mean size (0.11 eV without RPBE)"}, "clean": {"rev-vdW-DF2": 0.01, "r²SCAN+rVV10": -0.02, "optB88-vdW": 0.01, "RPBE": 0.06}}, "reaction_energy_eV": {"covered": {"rev-vdW-DF2": -0.35, "r²SCAN+rVV10": -0.14, "optB88-vdW": -0.34, "RPBE": -0.6, "range": "0.46 eV, 129% of their mean size (0.21 eV without RPBE)", "signs": "agree"}, "clean": {"rev-vdW-DF2": 0.18, "r²SCAN+rVV10": 0.29, "optB88-vdW": 0.21, "RPBE": 0.1}}, "rise_of_the_top_from_the_clean_face_eV": {"rev-vdW-DF2": 1.06, "r²SCAN+rVV10": 1.04, "optB88-vdW": 1.07, "RPBE": 1.64, "range": "0.60 eV, 50% of their mean size (0.03 eV without RPBE)", "signs": "agree"}, "rates": {"about": "By transition-state theory, at kT/h over the highest in free energy of the top and the two sides, with no tunnelling, diffusion or count of equivalent paths. Where two fragments meet, a constant is per site, and is to be multiplied by both coverages. The adsorbate's atoms vibrate harmonically on a rigid slab, with imaginary modes and those under 50 cm⁻¹ raised to that, which understates the entropy of what is loosely bound. They leave out the layer's own vibrations and the entropy of its arrangements.", "°C": [200, 300, 400], "forward": {"rev-vdW-DF2_zero_point_change_to_the_top_eV": -0.12, "rev-vdW-DF2_prefactor_over_the_top_at_300_°C_per_s": "5.0e+12", "log10_rate_constant_per_s": {"rev-vdW-DF2": [4.8, 6.2, 7.2], "r²SCAN+rVV10": [3.6, 5.2, 6.4], "optB88-vdW": [4.9, 6.3, 7.3], "RPBE": [6.0, 7.2, 8.1], "range": [2.4, 2.0, 1.7], "range_without_RPBE": [1.3, 1.1, 0.9]}}, "backward": {"rev-vdW-DF2_zero_point_change_to_the_top_eV": -0.05, "rev-vdW-DF2_prefactor_over_the_top_at_300_°C_per_s": "1.7e+13", "log10_rate_constant_per_s": {"rev-vdW-DF2": [0.7, 2.9, 4.5], "r²SCAN+rVV10": [1.8, 3.9, 5.3], "optB88-vdW": [1.0, 3.2, 4.7], "RPBE": [-0.6, 1.8, 3.6], "range": [2.4, 2.1, 1.7], "range_without_RPBE": [1.1, 1.0, 0.8]}}}, "in_rev-vdW-DF2": {"apart": {"H2O*": "O to 1 Rh", "F*": "F to 1 Rh", "HF*": "F to 1 Rh", "OH*": "O to 2 Rh"}, "along_the_path": {"before": {"eV_against_the_top_on_the_structures_mesh": -0.93, "parting_O1–H2_Å": 1.01, "forming_H2–F4_Å": 1.63, "bonded": "O to 1 Rh; F to 1 Rh"}, "top": {"eV_against_the_top_on_the_structures_mesh": 0.0, "parting_O1–H2_Å": 1.21, "forming_H2–F4_Å": 1.14, "bonded": "O to 2 Rh; F to 1 Rh"}, "after": {"eV_against_the_top_on_the_structures_mesh": -0.02, "parting_O1–H2_Å": 1.43, "forming_H2–F4_Å": 1.02, "bonded": "O to 2 Rh; F to 1 Rh"}}, "at_the_top": {"bonds_to_the_slab_Å": {"O1–Rh(s)": [2.15, 2.24], "F4–Rh(s)": [2.07]}, "own_bonds_Å": {"O1–H2": 1.21, "O1–H3": 0.98, "H2–F4": 1.14}, "bader_charge_e": -0.35, "bader_charges_e": {"O1": -1.05, "H2": 0.68, "H3": 0.62, "F4": -0.6}, "work_function_eV": {"the_layer_alone": 8.14, "with_it": 7.72}, "wavenumbers_cm-1": "343i 144 159 209 362 525 601 701 955 1077 1547 3538", "to_the_nearest_spectators_Å": ["H3–F(l) 2.21", "O1–F(l) 2.64", "O1–F(l) 2.71"], "structure_Å": "O1 0.00 0.00 1.75; H2 -0.02 1.15 2.14; H3 0.21 -0.76 2.33; F4 -0.07 2.28 2.04; Rh(s) -1.39 0.07 -0.01; Rh(s) 1.26 0.11 0.01; Rh(s) -0.07 2.42 -0.03; F(l) 1.22 -2.59 1.61; F(l) 2.63 -0.11 1.58; F(l) -2.70 -0.16 1.58"}}, "notes": ["HF* is bound differently on the clean face (no bond to the slab), so the two faces' values are of unlike states."], "doubts": ["Some of these results are doubtful; see the notes after them."], "notes_on_the_results": {"doubts": ["In rev-vdW-DF2 3 of 5 starts of HF* didn't stay as they were. The lowest of those bonded to a spectator, or changed or pushed off one, 0.06 eV below the given state, which may be short-lived.", "In rev-vdW-DF2 the minimum just after the top is shallow, and lies about 1.20 eV above the products' own states. The way on from there wasn't followed, so the barrier may be too low."]}, "run_times": ["a search for a fragment's layers with the learned potential PET-MAD (88 atoms): 1,709 s on 16 vCPUs (AMD EPYC).", "anneals by molecular dynamics, and relaxations with a learned potential, and not DFT (76 atoms): 104 s on one shared H100.", "relaxations with a learned potential, and not DFT (76 atoms): 2 s on one shared H100.", "rev-vdW-DF2 relaxation of a slab in our DFT code, 4 runs (76 atoms): 58 to 104 s each on 16 vCPUs (AMD EPYC).", "rev-vdW-DF2 single point on a slab in our DFT code, with a search for lower electronic states, 3 runs (76 to 80 atoms): 21 to 579 s each on 16 vCPUs (AMD EPYC, Intel Xeon).", "a search for a fragment's poses with the learned potential PET-MAD (67 atoms): 63 s on 16 vCPUs (AMD EPYC).", "a search for a step's saddles with the learned potential PET-MAD, 2 runs (68 to 80 atoms): 1,078 to 1,918 s each on 16 vCPUs (AMD EPYC, Intel Xeon).", "a search for a fragment's poses among spectators with the learned potential PET-MAD (79 atoms): 462 s on 16 vCPUs (Intel Xeon).", "rev-vdW-DF2 search for a saddle and its ends in our DFT code, with the learned potential PET-MAD choosing the steps (80 atoms): 1,768 s on 16 vCPUs (Intel Xeon).", "r²SCAN+rVV10 single point on a slab in our DFT code, with a search for lower electronic states, 2 runs (76 to 80 atoms): 120 to 235 s each on 16 vCPUs (AMD EPYC, Intel Xeon).", "optB88-vdW single point on a slab in our DFT code, with a search for lower electronic states, 2 runs (76 to 80 atoms): 36 to 86 s each on 16 vCPUs (AMD EPYC, Intel Xeon).", "RPBE single point on a slab in our DFT code, with a search for lower electronic states, 2 runs (76 to 80 atoms): 35 to 57 s each on 16 vCPUs (AMD EPYC, Intel Xeon).", "rev-vdW-DF2 force constants of an adsorbate by finite differences in our DFT code (80 atoms): 782 s on 16 vCPUs (Intel Xeon)."]}